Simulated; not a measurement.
{"formula": "ZrW2O8", "space_group": "P2_13", "property": "the gap and the moments in a hybrid functional", "method": {"name": "a hybrid functional, starting from the crystal as relaxed in r²SCAN", "program": "dft", "settings": {"hybrid": "B3LYP"}, "run_in": "B3LYP", "as_run": ["The DFT code calculated the crystal as relaxed in r²SCAN, with no atom moved, in B3LYP, which has 20% exact exchange at every range, with parameters fitted to molecules."], "in_general": "Bands and any moments are made self-consistent in the hybrid from the ground state's magnetic order, with atoms held and without spin–orbit coupling. The less a crystal screens, the more exact exchange it needs. In our tests against 125 nonmagnetic solids' measured gaps, HSE06 was mostly nearer where PBE0 gave under 5 eV, which averaged 0.5 too wide. PBE0 was nearer above. Beyond 6.5 eV both fell short. The DFT code gives the levels and the moments, and our own scripts find the band edges among them."}, "notes": ["The DFT code calculated the crystal as relaxed in r²SCAN, with no atom moved, in B3LYP, which has 20% exact exchange at every range, with parameters fitted to molecules."], "structure": {"cell": {"a": 9.21}, "sites": [["Zr", "4a", 0.2516, 0.2516, 0.2516], ["W", "4a", 0.5914, 0.5914, 0.5914], ["W", "4a", 0.8497, 0.8497, 0.8497], ["O", "4a", 0.484, 0.484, 0.484], ["O", "4a", 0.7409, 0.7409, 0.7409], ["O", "12b", 0.036, 0.8064, 0.8166], ["O", "12b", 0.0442, 0.3036, 0.188]], "relaxed_in": "r²SCAN", "starting_structure": "a measured one from the Crystallography Open Database"}, "values": {"band_gap_by_B3LYP_in_eV": 5.52}, "notes_on_the_results": {"notes": ["Band gap (B3LYP): 5.52 eV, indirect, from R to a point near k = (0.43, 0, 0). The least direct gap is 5.59 eV, at a point near k = (0.43, 0, 0). r²SCAN's own gap is 4.16 eV, and its least direct gap is 4.24 eV. Here k is in the reciprocal axes of the conventional cell."]}, "run_times": {"this_calculation": ["B3LYP single point with band energies (44 atoms, 2×2×2 k-mesh, bands at 1 k-point): 34 s on 16 vCPUs (AMD EPYC)."]}}